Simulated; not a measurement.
{"material": "Fm-3m SrF₂(110) on P6₃/mmc Ti(10-11)", "what": "A dielectric film's permittivity, and the inverse capacitance of its ideal interface, calculated in r²SCAN+rVV10", "check_against_measurements": "The interface capacitance from this method failed its check against measurements, so it is only an ideal, abrupt interface's and shouldn't be taken for a real device's. On six measured capacitors it did worse than guessing, being about 60 m²/F too low for two of amorphous Al₂O₃, for which sapphire stood in, and from 7 too low to 9 too high for the others. The permittivities were far better than guessing, but also missed the bars that were set beforehand: the static one through a few crystals with soft modes, and the electronic one narrowly.", "cell": {"method": "Both lattices are from r²SCAN+rVV10 in VASP, and the electrode is strained to fit the film. This is the pair's smallest fit, whose faces needn't be those that would grow. The learned potential PET-MAD, with D3's dispersion, relaxed 32 placings and chose the endings and how the two lie. r²SCAN+rVV10 in our DFT code then relaxed the stack to 0.01 eV/Å, within any symmetry that it nearly had, and with the electrode's last 3 Å held where that potential left it. The DFT runs have no spin. It wasn't searched for unstable modes, and nothing tests whether the two would react.", "film": {"bulk_lattice_lengths_A": [5.774, 5.774, 5.774], "atoms": 132, "thickness_between_outer_atoms_A": 20.8, "plane_at_the_interface_before_relaxing": "4 Sr and 8 F"}, "electrode": {"bulk_lattice_lengths_A": [2.93, 2.93, 4.638], "atoms": 60, "thickness_between_outer_atoms_A": 9.4, "plane_at_the_interface_before_relaxing": "12 Ti", "strain_in_the_plane": "+3.0% and −1.5%"}, "shortest_distance_across": "1.95 Å, from the electrode's Ti to the film's F"}, "definitions": "The permittivity is along the film's normal. For a film of thickness t, 1/C per area is t/(ε ε₀) plus this one interface's inverse capacitance, and a capacitor's other interface adds its own. t counts from where the film would begin if all its atoms had the density of its middle, and each Å by which that plane is moved into the film adds 11.29/ε m²/F. A negative value only means that the film acts thinner than t. The added oxide thickness is the same quantity in Å of SiO₂. The electrode's imperfect screening is included. A small part of that, the Fermi level's rise within its bands, was worked out from its levels outside the program. Here t counts from 1.20 Å above the electrode's highest atom. Our DFT code's own output counts t from the input's dielectric_boundary, midway between the two sides, and lacks that small part, so it prints another value.", "with_relaxed_ions": {"method": "r²SCAN+rVV10, on 4×2 k-points with 0.15 eV of Gaussian smearing. A charged sheet over the film draws in 3×10¹² electrons per cm², and the values come from a straight line through the potential's change in the film. The ions relax in its field, at 0 K, with the film free along its normal and in shear but clamped in its plane. Constant forces cancel those that the first relaxation left.", "program": "Our DFT code (PAW, 500 eV)", "known_error": "The permittivity was a median of 4% from measurements at room temperature, on 39 crystals, but four of the five measured above 30 came out 18 to 110% too high. The inverse capacitance failed its check, and in trials on about 40 stacks a thicker film, a tighter relaxation or an electrode's finer k-mesh moved it by up to 0.8 m²/F, but for one that then fell into another structure.", "warnings": ["Some of these results are doubtful; see the notes after them."], "errors_from_the_lines_bend_and_any_leak_alone": {"permittivity": 0.07, "inverse_capacitance_m2_per_F": 0.2}, "static_permittivity": 6.42, "inverse_interface_capacitance_m2_per_F": -1.6, "added_oxide_thickness_A": -0.5, "notes_on_the_results": {"warnings": ["The gate stack's results may be inaccurate because the permittivity varies by 1.1% near the middle of the film. Use a thicker film of one material."]}}, "with_frozen_ions": {"method": "r²SCAN+rVV10, on 4×2 k-points with 0.15 eV of Gaussian smearing. A charged sheet over the film draws in 3×10¹² electrons per cm², and the values come from a straight line through the potential's change in the film. The ions are frozen.", "program": "Our DFT code (PAW, 500 eV)", "known_error": "The permittivity was 5% too high on average, against 36 measured crystals. This inverse capacitance wasn't compared with measurements. A k-mesh twice as fine moved it by up to 0.3 m²/F on ten electrodes. VASP repeated it within 0.5 on five of the six stacks that had a value in both codes.", "errors_from_the_lines_bend_and_any_leak_alone": {"permittivity": 0.003, "inverse_capacitance_m2_per_F": 0.08}, "electronic_permittivity": 2.18, "inverse_interface_capacitance_m2_per_F": -1.2, "added_oxide_thickness_A": -0.4}, "bulk_crystal": {"method": "The dielectric response of the film's bulk crystal in r²SCAN+rVV10, along the film's normal, at 0 K and in a fixed cell", "program": "our DFT code", "known_error": "Against measurements, the electronic value was 5% too high on average (41 crystals). The static one was a median of 5% off (43), but up to 60% too high where a mode is soft, and over three times too high in rutile.", "pressure_at_this_lattice_GPa": -0.4, "static_permittivity": 6.49, "electronic_permittivity": 2.18}, "structure": {"about": "As relaxed above. The first 132 atoms are the film's.", "cell_in_the_plane_A": [[4.083, 5.774], [-12.248, 5.774]], "symbols": "Sr F F Sr F F Sr F F Sr F F Sr F F Sr F F Sr F F Sr F F Sr F F Sr F F Sr F F Sr F F Sr F F Sr F F Sr F F Sr F F Sr F F Sr F F Sr F F Sr F F Sr F F Sr F F Sr F F Sr F F Sr F F Sr F F Sr F F Sr F F Sr F F Sr F F Sr F F Sr F F Sr F F Sr F F Sr F F Sr F F Sr F F Sr F F Sr F F Sr F F Sr F F Sr F F Sr F F Sr F F Ti Ti Ti Ti Ti Ti Ti Ti Ti Ti Ti Ti Ti Ti Ti Ti Ti Ti Ti Ti Ti Ti Ti Ti Ti Ti Ti Ti Ti Ti Ti Ti Ti Ti Ti Ti Ti Ti Ti Ti Ti Ti Ti Ti Ti Ti Ti Ti Ti Ti Ti Ti Ti Ti Ti Ti Ti Ti Ti Ti", "positions_A": "-7.76 5.52 37.80; -5.72 6.88 37.93; -5.72 9.93 37.93; -5.72 8.41 35.98; -7.76 9.85 35.89; -7.76 6.97 35.89; -7.76 5.52 33.85; -5.72 6.97 33.89; -5.72 9.85 33.89; -5.72 8.41 31.85; -7.76 9.85 31.83; -7.76 6.97 31.83; -7.76 5.52 29.80; -5.72 6.96 29.80; -5.72 9.85 29.81; -5.72 8.41 27.77; -7.77 9.85 27.77; -7.76 6.97 27.77; -7.77 5.52 25.74; -5.72 6.96 25.74; -5.73 9.85 25.74; -5.72 8.39 23.70; -7.78 9.83 23.72; -7.78 6.96 23.71; -7.78 5.48 21.69; -5.72 6.93 21.70; -5.73 9.80 21.69; -5.78 8.23 19.61; -7.77 9.71 19.81; -7.97 6.94 19.75; -7.86 5.51 17.81; -7.40 7.87 17.19; -5.66 9.91 17.93; -3.68 5.52 37.80; -1.64 6.89 37.93; -5.72 4.16 37.93; -1.64 8.41 35.98; -7.76 4.08 35.89; -3.68 6.97 35.89; -3.68 5.52 33.85; -1.64 6.97 33.88; -5.72 4.08 33.88; -1.64 8.41 31.85; -7.76 4.08 31.83; -3.68 6.97 31.83; -3.68 5.52 29.79; -1.64 6.97 29.80; -5.72 4.08 29.80; -1.64 8.41 27.77; -7.76 4.07 27.77; -3.68 6.97 27.76; -3.67 5.53 25.72; -1.63 6.97 25.73; -5.71 4.08 25.73; -5.70 2.65 23.69; -7.76 4.06 23.72; -3.65 6.96 23.67; -3.66 5.56 21.61; -1.60 7.03 21.60; -5.66 4.09 21.68; -5.69 2.82 19.61; -7.80 3.96 19.75; -3.53 7.04 19.59; -3.68 5.63 17.64; -1.73 7.27 17.36; -5.71 5.55 18.87; -7.76 11.30 37.80; -9.80 6.88 37.93; 2.44 4.16 37.93; 2.44 2.64 35.98; 0.40 4.08 35.89; 0.40 1.19 35.89; 4.48 5.52 33.85; -9.80 6.97 33.89; 2.44 4.08 33.89; 2.44 2.64 31.85; 0.40 4.08 31.83; 0.40 1.19 31.83; 0.40 -0.25 29.80; -9.81 6.96 29.81; 2.44 4.08 29.81; 2.44 2.63 27.77; 0.40 4.08 27.77; 0.40 1.19 27.77; 0.39 -0.26 25.75; -9.81 6.96 25.74; 2.43 4.08 25.74; 2.42 2.63 23.70; 0.39 4.10 23.69; 0.37 1.19 23.72; 4.49 5.48 21.71; -9.86 6.95 21.71; 2.38 4.08 21.65; 2.38 2.65 19.61; 0.30 4.18 19.59; 0.43 1.13 19.63; -7.70 11.05 17.78; -9.97 6.91 17.19; 2.41 4.34 17.94; 0.40 5.52 37.80; -1.64 1.11 37.93; -1.64 4.16 37.93; -1.64 2.64 35.98; -3.68 4.08 35.89; 0.40 6.97 35.89; 0.40 5.52 33.85; -1.64 1.19 33.89; -1.64 4.08 33.89; -1.64 2.64 31.85; -3.68 4.08 31.83; 0.40 6.97 31.83; 0.40 5.52 29.80; -1.64 1.19 29.81; -1.64 4.08 29.81; -1.64 2.64 27.77; -3.68 4.08 27.76; 0.40 6.97 27.77; 0.40 5.53 25.73; -1.65 1.20 25.73; -1.63 4.08 25.73; -1.64 2.65 23.69; -3.66 4.10 23.67; 0.41 6.98 23.69; 0.40 5.56 21.66; -1.62 1.22 21.61; -1.62 4.09 21.64; -1.54 2.66 19.60; -3.49 4.08 19.51; 0.45 7.10 19.60; 0.58 5.74 17.64; -1.21 1.51 17.33; -1.51 4.52 17.12; 1.56 5.41 6.00; 0.25 0.46 6.41; -1.76 1.35 8.02; 1.02 2.22 8.48; -0.18 0.33 10.21; 1.15 6.89 10.68; 0.68 1.95 12.75; 2.73 5.72 12.70; 0.73 6.68 14.37; -0.73 1.83 15.37; -4.56 8.29 6.00; -5.87 3.34 6.41; -7.88 4.23 8.02; -5.11 5.11 8.48; -6.31 3.18 10.23; -4.91 9.77 10.63; -5.45 5.02 12.36; -3.41 8.88 12.83; -5.27 9.60 14.66; -6.53 4.69 14.80; -3.20 2.52 6.00; -0.43 3.34 6.41; -2.44 4.23 8.02; 0.34 5.11 8.48; -0.88 3.10 10.29; -3.54 4.00 10.66; -0.06 4.91 12.43; -2.03 2.94 12.86; -4.02 3.74 14.50; -1.21 4.66 15.07; -9.32 5.41 6.00; -6.55 6.23 6.41; -8.56 7.12 8.02; -5.79 7.99 8.48; -7.02 6.10 10.32; -9.70 6.96 10.67; -6.18 7.89 12.52; -8.26 5.95 13.14; -10.19 6.96 15.17; -7.24 7.78 15.25; -3.88 5.41 6.00; -1.11 6.23 6.41; -3.12 7.12 8.02; -4.43 2.22 8.48; -1.58 6.05 10.27; -4.25 6.94 10.70; -0.81 7.88 12.50; -2.67 5.82 12.92; -4.60 6.85 14.48; -1.79 7.66 15.36; -10.00 8.29 6.00; -7.23 9.12 6.41; -9.24 10.01 8.02; -10.55 5.11 8.48; -7.70 8.97 10.28; 1.84 3.95 10.68; -6.75 10.73 12.31; -8.88 8.67 12.97; 1.44 3.98 14.58; -8.00 10.82 14.56"}, "run_times": ["structure search with the learned potential PET-MAD and D3 (192 atoms): 402 s on 16 vCPUs (AMD EPYC).", "r²SCAN+rVV10 relaxation of the stack in our DFT code (192 atoms): 1,036 s on 32 vCPUs (AMD EPYC).", "r²SCAN+rVV10 gating of the stack with frozen ions in our DFT code (192 atoms): 782 s on 32 vCPUs (AMD EPYC).", "r²SCAN+rVV10 gating of the stack with relaxed ions in our DFT code (192 atoms): 1,652 s on 60 vCPUs (AMD EPYC).", "r²SCAN+rVV10 dielectric response of the bulk crystal in our DFT code (3 atoms): 11 s on 16 vCPUs (AMD EPYC)."]}